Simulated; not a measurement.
{"formula": "YFe2AsN", "space_group": "Cmcm", "property": "magnetic ground state among collinear orders", "method": {"name": "r²SCAN", "program": "dft", "known_error": "On metals of V to Ni other than oxides and halides in our tests, it told rightly whether a magnet has a net moment or is an antiferromagnet in 82 of 96, made strong magnets' net moments 14% too large on average, and gave moments to 13 of 22 that have no magnetic order. Its competing phases and elements may have used any of our builds. Put on one zero, their energies agreed within 0.13 meV per atom in nine of ten, but about one magnetic run in fifty ended in another state."}, "notes": ["The moments are spins alone, and a site's is that within a sphere whose radius is about 0.4 of its atom's shortest bond.", "Plain r²SCAN's moments in the antiferromagnetic metals that we tested were about right where the measured ones are large, but 1 to 2 μB too high where those are about 2 μB or less. Plain r²SCAN also gives moments, small or large, to many metals that have no magnetic order."], "caution": "Some of these results are doubtful; see the notes after them.", "structure": {"cell": {"a": 3.539, "b": 11.036, "c": 7.206}, "sites": [["Y", "4c", 0, 0.4657, 0.25], ["Fe", "8f", 0, 0.168, 0.044], ["As", "4c", 0, 0.7349, 0.25], ["N", "4a", 0, 0, 0]], "relaxed_in": "r²SCAN", "starting_structure": "a calculated one, made by putting other elements into a structure from the Materials Project or the Crystallography Open Database and relaxing it with the learned potential PET-OMat"}, "values": {"magnetic_order": "antiferromagnetic", "kind_of_order_is_decided_in_this_method": true, "net_moment_μB_per_formula_unit": 0.0, "site_moments_μB": {"Fe": [2.39, -2.39]}, "list_of_orders": [{"order": "the ground state's order (spins opposed in none of the Fe–Fe pairs at 2.65 Å, all at 2.83 Å and all at 3.84 Å)", "energy_meV_per_magnetic_atom": -96}, {"order": "spins opposed in none of the Fe–Fe pairs at 2.65 Å, all at 2.83 Å and none at 3.84 Å", "energy_meV_per_magnetic_atom": -86}, {"order": "parallel spins", "energy_meV_per_magnetic_atom": 0}, {"order": "spins opposed in none of the Fe–Fe pairs at 2.65 Å, none at 2.83 Å and all at 3.84 Å", "energy_meV_per_magnetic_atom": 8.8}]}, "ground_state": {"method": "r²SCAN", "program": "dft", "energy_above_hull_meV_per_atom": 27}, "notes_on_the_results": {"notes": ["By their coarse meshes of k-points, the list's energies can be several meV off.", "Spins are parallel out to 2.61 Å, and opposed in all of the Fe–Fe pairs at 2.97 Å and in none at 3.54 Å. The pairs that N bridges at over 140° are Fe–N–Fe at 3.76 Å (180°), all opposed.", "This is the lowest state found from 14 collinear starts. The list's distances and energies, per Fe, are from rougher runs with fewer k-points, on the structure relaxed from parallel spins. With the two compared states relaxed and with the full k-points, this state lies 127 meV per Fe below parallel spins. The list leaves out further states, from +9.4 up."]}}